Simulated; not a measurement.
{"subject": "a clean grain boundary", "material": "Ti (hcp)", "boundary": "(10-11)[1-210] symmetric tilt boundary", "method": "Plane-wave PAW DFT in our DFT code, at 0 K, without vibrations or spin–orbit coupling. The cell is a periodic bicrystal of 24 atoms, with two equivalent boundaries about 13 Å apart. r²SCAN relaxed its atoms (to 0.01 eV/Å, from a shaken start in place of the program's test for saddles) and its third vector, with the other two held at r²SCAN's bulk lattice. The boundary's energy is the bicrystal's excess over the perfect crystal, on the same k-points in the plane. The work of separation is the energy to part one boundary into two faces in the same repeat, so it has no plastic work and no larger reconstruction. The faces are as the cut leaves them, and may keep part of the boundary. r²SCAN relaxed the faces on a coarser mesh, and their energy is on the bicrystal's. The values in PBEsol and RPBE are single points on r²SCAN's structures, scaled evenly to each method's own bulk volume. The bicrystal's mesh has 208 k-points, a Gaussian smearing of 0.15 eV is extrapolated to none, and the smooth cutoff's middle is 450 eV in r²SCAN, 450 eV in PBEsol and 450 eV in RPBE. The search for lower electronic states was on for these energies.", "search": "Potentials only proposed the structures. 2,821 trials, many with annealing, varied the grains' slide and the boundary's number of atoms, in repeats of up to 6 coincidence cells. Most ran on the learned potential NEP89, and the learned potential PET-MAD ranked the best. The first two searches, which were independent, ended on the same energy. r²SCAN relaxed 2 candidates, and this is the lowest that ended soundly, or the simplest within 0.003 J/m² plus 0.7% of it. The cut is the weakest that the potential found among 11 flat and wavy ones, with the two weakest compared in r²SCAN.", "lab_check": "This sort missed its lab check, of clean boundaries in metals. The median of three of our higher-energy boundaries stood for a polycrystal. The energies were measured hot, and ours are at 0 K. Works of separation are unchecked.", "our_tests": "These are of samples from all our crystals. Of 62 boundaries searched again, about three times as long and from other seeds, 4 fell by 3 to 5% in energy and no other by over 1%. In 30, grains 1.7 times as thick changed the energy by 1.3% on average (at most 6.5%), and the excess volume by 0.03 Å (10% of its mean). Relaxing 13 again, with no symmetry and the program's own tolerances and test for saddles, left 12 within 0.5%, while one grain of the other transformed. On six, VASP's r²SCAN was within 3% of our DFT code's in the work of separation, and in the energy within 4%, or 0.003 J/m² for a twin of 0.02.", "doubts": ["In our r²SCAN single points the ω phase lies about 15 meV an atom below hcp, so an ω-like core would be favoured.", "Some of these results are doubtful; see the notes after them."], "geometry": {"relation": "The upper grain is the lower one turned by 180° about the boundary's normal.", "disorientation_deg": 57, "lower_grain's_directions": {"x": "[1-210]", "y": "[10-1-2]"}, "r²SCAN_lattice_constants_A": [2.936, 2.936, 4.638], "in_series": ["symmetric tilt about [1-210], at 123° (the tilt angle, which is 0° on (0001))", "twins by 180° about the boundary's normal"]}, "boundary_energy_J_m2": {"r²SCAN": 0.133, "PBEsol": 0.124, "RPBE": 0.132}, "work_of_separation_J_m2": {"r²SCAN": 3.79, "PBEsol": 4.12, "RPBE": 3.41}, "agreement": "The methods agree on the sign of the boundary's energy, and span 7% of r²SCAN's value. The methods agree on the sign of the work of separation, and span 19% of r²SCAN's value.", "r²SCAN_form": {"about": "A bond joins atoms within 3.52 Å. An atom is disturbed if its nearest shells, of twelve or more atoms, lie, as a root mean square, over a tenth of the shortest bond from their places in either grain. A hole's radius is the distance from its middle to the nearest nucleus. Counts are for one boundary.", "excess_volume_A3_per_A2": 0.09, "repeat_in_coincidence_cells": 1, "repeat's_area_A2": 15.5, "the_boundary's_plane_is": "a mirror", "disturbed_atoms_per_nm2": 12.9, "net_bonds_missing_per_nm2": 0.0, "bonds_cut_in_separation_per_nm2": 45.1, "shortest_distances_A": {"bicrystal": {"Ti–Ti": 2.71}, "bulk": {"Ti–Ti": 2.87}}, "roomiest_hole's_radius_A": {"bicrystal": 2.05, "bulk": 2.05}}, "r²SCAN_sites": {"about": "The 4 most disturbed of the boundary's unlike sites, and then the bulk's.", "columns": ["element", "height_over_the_boundary_A", "in_each_repeat", "bonds", "shortest_bond_A", "mean_bond_A", "voronoi_volume_A3"], "rows": [["Ti", 0.0, 1, 11, 2.71, 2.85, 16.8], ["Ti", 0.0, 1, 13, 2.81, 2.98, 18.2], ["Ti", 2.11, 2, 12, 2.8, 2.91, 17.4], ["Ti", 2.42, 2, 12, 2.71, 2.92, 17.6], ["Ti", "bulk", null, 12, 2.87, 2.9, 17.3]]}, "r²SCAN_other_forms": [{"repeat_in_coincidence_cells": 1, "boundary_energy_J_m2": 0.22, "excess_volume_A3_per_A2": 0.13}], "r²SCAN_structure": {"about": "The relaxed bicrystal, in Cartesian Å. One boundary lies at z = 13.47, and the other at about 0.", "cell": [[2.936, 0.0, 0.0], [-1.468, 5.289, 0.0], [0.0, 0.0, 26.941]], "atoms": ["Ti 1.47 2.97 0.00", "Ti 1.47 0.16 0.00", "Ti 0.00 1.44 2.11", "Ti 0.00 4.22 2.42", "Ti 1.47 2.65 4.33", "Ti 0.00 0.18 4.66", "Ti 0.00 3.88 6.57", "Ti 1.47 1.41 6.90", "Ti 1.47 5.11 8.81", "Ti 0.00 2.64 9.14", "Ti 1.47 1.07 11.05", "Ti 1.47 3.85 11.37", "Ti 0.00 2.32 13.47", "Ti 0.00 5.13 13.47", "Ti 1.47 3.85 15.58", "Ti 1.47 1.07 15.89", "Ti 0.00 2.64 17.80", "Ti 1.47 5.11 18.13", "Ti 1.47 1.41 20.04", "Ti 0.00 3.88 20.37", "Ti 0.00 0.18 22.28", "Ti 1.47 2.65 22.61", "Ti 0.00 4.22 24.52", "Ti 0.00 1.44 24.84"]}, "notes_on_the_results": {"doubts": ["So small an energy is sensitive to the k-points. ", "In r²SCAN, PBEsol and RPBE the cleaved cell is spin-polarised."]}, "run_times": ["search for the boundary's low forms, on the learned potential NEP89 (in LAMMPS) and the learned potential PET-MAD, 2 runs: 429 to 654 s each on 16 vCPUs (AMD EPYC).", "r²SCAN relaxation of the bulk, in our DFT code (2 atoms): 21 s on 16 vCPUs (AMD EPYC).", "r²SCAN relaxation of one form of the boundary, with single points of it and of the perfect crystal, in our DFT code, 2 runs (24 atoms): 101 to 137 s each on 8 vCPUs (AMD EPYC).", "search for the boundary's lowest vacancy and self-interstitial, on the search's potentials (120 atoms): 42 s on 16 vCPUs (AMD EPYC).", "r²SCAN relaxation of the boundary's supercell, in our DFT code, 2 runs (120 atoms): 33 to 112 s each on 16 vCPUs (AMD EPYC).", "search for the weakest cut, on the learned potential PET-MAD (24 atoms): 30 s on 16 vCPUs (Intel Xeon).", "r²SCAN relaxation and single point of the cleaved cell, in our DFT code, 2 runs (24 atoms): 754 to 1,085 s each on 16 vCPUs (AMD EPYC).", "r²SCAN single points of the bicrystal and the perfect crystal, in our DFT code, 2 runs (12 to 24 atoms): 469 to 664 s each on 8 vCPUs (AMD EPYC).", "PBEsol relaxation of the bulk, in our DFT code (2 atoms): 16 s on 16 vCPUs (AMD EPYC).", "PBEsol single points of the bicrystal and the perfect crystal, in our DFT code (12 atoms): 310 s on 8 vCPUs (AMD EPYC).", "PBEsol single point of the cleaved cell, in our DFT code (24 atoms): 265 s on 16 vCPUs (AMD EPYC).", "RPBE relaxation of the bulk, in our DFT code (2 atoms): 20 s on 16 vCPUs (AMD EPYC).", "RPBE single points of the bicrystal and the perfect crystal, in our DFT code (12 atoms): 374 s on 8 vCPUs (AMD EPYC).", "RPBE single point of the cleaved cell, in our DFT code (24 atoms): 310 s on 16 vCPUs (AMD EPYC)."]}